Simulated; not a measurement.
{"formula": "LiCrP2S6", "space_group": "C2/c", "property": "magnetic ordering temperature, exchange couplings and magnons", "method": {"name": "r²SCAN+rVV10 fit to collinear orders' energies, with a classical Monte Carlo", "program": "The DFT code and UppASD 6.0.2", "known_error": "On insulators in our tests, it came within a quarter of the measured ordering temperature for 8 of 17, and was mostly too high."}, "notes": ["These values belong to the calculated collinear order, which may well not be the real one, and another order would have others.", "The couplings are from the energies of collinear orders, with the relaxed crystal held. 15 runs were made, in cells of up to 40 atoms. The k-meshes have 12 to 24 points.", "The model leaves out anisotropy, which can hold a collinear order against a small gain.", "The Curie–Weiss temperature is much rougher than an ordering temperature, and can have the wrong sign where couplings compete.", "A coupling's neighbours are the number of such pairs that an atom of its first site has, on average.", "With the same couplings, quantum spins S would have mean-field and Curie–Weiss temperatures (S + 1)/S times as large as these classical ones.", "For Cr, Mn, Fe and Ni, r²SCAN's couplings are about 1.2 to 2.2 times too strong (judging by Alaei et al., arXiv:2504.15764). Classical spins order too low, which partly hides that in the temperature.", "The remaining notes are on the crystal's structure and ground state.", "Without a U, the gap in r²SCAN+rVV10 of a compound with moments on an open d shell can be several times too narrow.", "r²SCAN+rVV10 can choose the wrong magnetic order, or give one to a crystal that really has none."], "caution": "Some of these results are doubtful; see the notes after them.", "values": {"neel_temperature_K": null, "mean_field_temperature_K": null, "curie_weiss_temperature_K": -4.0, "model_keeps_the_order": false, "magnon_bandwidth_meV": null, "mean_spins_with_what_they_induce_μB": {"Cr": 3.0}, "chief_couplings": [{"pair": "Cr–Cr", "distance_Å": 5.85, "neighbours": 2, "spins": "parallel", "J_meV": -0.04}, {"pair": "Cr–Cr", "distance_Å": 6.18, "neighbours": 4, "spins": "half opposed", "J_meV": 0.21}, {"pair": "Cr–Cr", "distance_Å": 6.78, "neighbours": 2, "spins": "opposed", "J_meV": -0.57}, {"pair": "Cr–Cr", "distance_Å": 8.15, "neighbours": 2, "spins": "half opposed", "J_meV": -0.11}, {"pair": "Cr–Cr", "distance_Å": 8.48, "neighbours": 2, "spins": "half opposed", "J_meV": -0.05}, {"pair": "Cr–Cr", "distance_Å": 8.58, "neighbours": 2, "spins": "opposed", "J_meV": -0.17}]}, "structure": {"cell": {"a": 6.778, "b": 10.339, "c": 11.69, "beta": 94.69}, "sites": [["Li", "4e", 0, 0.1508, 0.25], ["Cr", "4e", 0, 0.5126, 0.25], ["P", "8f", 0.1492, 0.1638, 0.7188], ["S", "8f", 0.149, 0.3309, 0.6274], ["S", "8f", 0.1559, 0.3453, 0.1396], ["S", "8f", 0.1947, 0.0043, 0.6241]], "relaxed_in": "r²SCAN+rVV10", "starting_structure": "a guess, made by putting other elements into another crystal's structure, and relaxing or resizing it with learned potentials"}, "ground_state": {"method": "r²SCAN+rVV10", "program": "dft", "energy_above_hull_meV_per_atom": 0, "magnetic_order": "antiferromagnetic"}, "notes_on_the_results": {"notes": ["They are fitted to E = −Σ J e·e over pairs of unit vectors, so a positive J favours parallel spins. There are 6 couplings, out to 8.6 Å, which take in those of longer bonds. The fit has no separate term for one bond within that reach, at 8.54 Å, so its coupling is either missing or taken in by others. The fit misses the energies by 0.01 meV per spin, where those energies span 1.7 meV per spin.", "All of one atom's couplings add up to: Cr +1.41 meV. In such a sum each counts as positive where it favours this order. In the model, parallel spins lie 1.2 meV per spin above this order, with the structure held.", "Cooled in UppASD, the model ends in a spiral or canted state, 0.15 meV per spin below this order. That gain is 17.5% of the cooled state's energy. In that state the Cr–Cr pairs at 6.18 Å that are opposed in this order have a mean cosine of +0.28, and the Cr–Cr pairs at 6.18 Å that are parallel in this order have a mean cosine of +0.22.", "In a classical Monte Carlo (UppASD) the cooled state orders at 3.8 K, against 6.5 K in mean field. Since that state isn't the collinear order that was calculated, neither of its temperatures is given as a value."]}, "run_times": {"this_property": ["r²SCAN+rVV10 single point, 15 runs (spin-polarised): from 9 s (40 atoms, 12 k-points) to 22 s (40 atoms, 15 k-points) on 16 vCPUs, summing to 4.2 min.", "UppASD, classical Heisenberg Monte Carlo temperature scan with the model's ground state (4 spins and 28 couplings per cell, supercells of some thousands of spins): 29 s on 16 vCPUs (AMD EPYC).", "Together these used 74 vCPU-minutes."]}}